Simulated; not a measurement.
{"formula": "Sc12Cu6Ag", "space_group": "Im-3", "property": "relaxed structure and formation energy", "method": {"name": "r²SCAN", "program": "dft", "known_error": "On alloys and other crystals with few anions or none in our tests, it missed measured formation enthalpies by 0.05 eV per atom and volumes by 1.5% on average. Its competing phases and elements may have used any of our builds. Put on one zero, their energies agreed within 0.13 meV per atom in nine of ten, but about one magnetic run in fifty ended in another state."}, "notes": ["A learned potential took the relaxation's first steps, and DFT finished it. No distortion of lower symmetry was looked for, except any that an order of spins or orbitals brings, so the crystal may be unstable against one.", "The hull is built from a list of measured and predicted phases of these elements, in the same method. Most of those were relaxed by a learned potential and then loosely by DFT, which in a few left the potential's cell as it was.", "In our tests the cohesive energies of 22 transition metals missed by 0.4 eV per atom on average, and a compound carries its elements' errors in proportion.", "The states at the Fermi level are averaged over about 0.1 eV.", "The formation energy is relative to hcp Sc (ferromagnetic in r²SCAN, unlike the real metal; the moments lower that metal by about 40 meV per Sc atom), fcc Cu and fcc Ag.", "Our list of phases has no other structure of this formula, so none was compared."], "values": {"formation_energy_eV_per_atom": -0.166, "energy_above_hull_meV_per_atom": 52, "cohesive_energy_eV_per_atom": 4.09, "band_gap_eV": 0.0, "states_at_fermi_level_per_eV_per_atom": 0.86, "unenhanced_sommerfeld_coefficient_mJ_per_K2_per_mol_of_atoms": 2.03, "density_g_per_cm3": 4.55, "volume_Å3_per_atom": 19.74, "magnetic_order": "none", "dimensions_of_bonding": 3, "is_polar": false, "nearest_neighbours_Å": {"Cu–Cu": 2.38, "Sc–Cu": 2.53, "Sc–Ag": 3.13}, "neighbours": {"Sc": "4 Cu (1 at 2.53, 2 at 2.82 and 1 at 3.19 Å), 1 Ag at 3.13 Å and 9 Sc (4 at 3.26, 1 at 3.39 and 4 at 3.44 Å)", "Cu": "1 Cu at 2.38 Å and 8 Sc (2 at 2.53, 4 at 2.82 and 2 at 3.19 Å)", "Ag": "12 Sc at 3.13 Å [icosahedron]"}, "lowest_mixture_of_other_formulas": [{"formula": "Sc2Cu", "space_group": "Pnma", "share_of_atoms": 0.474, "formation_energy_eV_per_atom": -0.205, "structure_is_by_analogy": true}, {"formula": "Sc4CuAg", "space_group": "F-43m", "share_of_atoms": 0.316, "formation_energy_eV_per_atom": -0.202, "structure_is_by_analogy": true}, {"formula": "ScCu", "space_group": "Pm-3m", "share_of_atoms": 0.21, "formation_energy_eV_per_atom": -0.27, "structure_is_from": "the Materials Project"}], "energy_above_that_mixture_meV_per_atom": 52}, "structure": {"cell": {"a": 9.087}, "sites": [["Sc", "24g", 0, 0.1868, 0.2889], ["Cu", "12e", 0.1311, 0, 0.5], ["Ag", "2a", 0, 0, 0]], "relaxed_in": "r²SCAN", "before_relaxation": {"source": "a calculated one from the Alexandria database", "space_group": "Im-3", "cell": {"a": 9.13}, "sites": [["Sc", "24g", 0, 0.1874, 0.2877], ["Cu", "12e", 0.1315, 0, 0.5], ["Ag", "2a", 0, 0, 0]]}}, "notes_on_the_results": {"notes": ["No lower state came from starting with parallel or opposed spins."]}, "run_times": {"relaxation_and_ground_state": ["The learned potential PET-MAD, first guess at the structure, which DFT may not use (19 atoms): 19 s on 4 vCPUs (Intel Xeon).", "r²SCAN single point, 4 runs (19 atoms): from 18 s (5×5×5 k-mesh, light settings) to 40 s (256 k-points) on 4 vCPUs (Intel Xeon), summing to 1.7 min.", "r²SCAN single point, 13 runs (spin-polarised, light settings): from 5 s to 59 s (both of those: 19 atoms, 5×5×5 k-mesh) on 16 vCPUs, summing to 6.0 min.", "r²SCAN relaxation (19 atoms, 5×5×5 k-mesh, 5 steps): 17 s on 16 vCPUs (Intel Xeon).", "r²SCAN single point with band energies (19 atoms, 5×5×5 k-mesh, bands at 43 k-points): 6 s on 16 vCPUs (AMD EPYC).", "Together these used 1.9 vCPU-hours."]}}